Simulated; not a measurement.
{"formula": "CaF2", "space_group": "Fm-3m", "property": "relaxed structure and ground state", "method": {"name": "PBEsol", "program": "dft", "in_general": "The crystal is relaxed with density functional theory in a plane-wave PAW code, using PBEsol, a GGA functional, with spin. DFT starts from a learned potential's guess (PET-MAD or PET-OMat) where that lies near the starting structure, and from the starting structure too where the guess goes far. A few collinear magnetic orders are tried wherever a moment survives, and the relaxation keeps the starting symmetry unless such an order lowers it. All this is at 0 K, for perfectly ordered crystals, without zero-point energy, spin–orbit coupling, a Hubbard U or long-range dispersion forces."}, "values": {"volume_Å3_per_atom": 13.27, "density_g_per_cm3": 3.26, "formation_energy_eV_per_atom": -3.954, "band_gap_eV": 7.25, "least_direct_gap_eV": 7.51, "magnetic_order": "none"}, "structure": {"cell": {"a": 5.42}, "sites": [["Ca", "4a", 0, 0, 0], ["F", "8c", 0.25, 0.25, 0.25]], "relaxed_in": "PBEsol", "starting_structure": "a measured one from the Crystallography Open Database", "before_relaxation": {"space_group": "Fm-3m", "cell": {"a": 5.463}, "sites": [["Ca", "4a", 0, 0, 0], ["F", "8c", 0.25, 0.25, 0.25]]}}, "measured": ["Measured at 298 K: a = 5.463 Å (Schreyer et al., Journal of Applied Crystallography, 2014; COD 2300449). The relaxed volume is 2.3% smaller."], "notes_on_the_results": {"notes": ["Relaxed CaF₂: space group Fm-3m, 3 atoms in the primitive cell, 13.27 Å³ per atom, 3.26 g/cm³", "Neighbours: Ca has 8 F at 2.35 Å [CaF₈ cube]. F has 4 Ca at 2.35 Å. The shortest Ca–Ca distance is 3.83 Å.", "Formation energy: −3.954 eV per atom, from fcc Ca (space group Fm-3m) and F₂ molecules.", "Magnetism: no moments survive from a start with parallel spins.", "Band gap (PBEsol): 7.25 eV, indirect, from X to Γ. The least direct gap is 7.51 eV, at Γ."]}, "run_times": {"this_calculation": ["PBEsol single point, 2 runs (3 atoms): 1 s (1,024 k-points) and 3 s (6×6×6 k-mesh, spin-polarised) on 4 vCPUs (Intel Xeon).", "PBEsol relaxation (3 atoms, 6×6×6 k-mesh, 4 steps): 3 s on 4 vCPUs (Intel Xeon).", "PBEsol single point with band energies, 2 runs (3 atoms, 6×6×6 k-mesh): 2 s (bands at 12 k-points) and 3 s (bands at 68 k-points) on 4 vCPUs (Intel Xeon).", "Together these used 48 vCPU-seconds."]}}